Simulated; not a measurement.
{"formula": "Gd2CCl", "space_group": "R-3m", "property": "electric field gradients and quadrupole couplings", "method": {"name": "r²SCAN", "program": "dft", "known_error": "In our tests on 74 crystals, none a known magnet or with a U, 83 quadrupole couplings lay typically 10% from the measured ones, but small ones can be far off, and in four salts with nearly degenerate d orbitals Fe's Mössbauer splittings were mostly 1.6 to 3 times too large."}, "notes": ["The gradients are for atoms at rest. Vzz is the tensor's principal value of largest size. A coupling is the size of eQVzz/h, for the isotope's tabulated quadrupole moment Q (Stone, IAEA, INDC(NDS)-0833, 2021).", "Spin–orbit coupling is left out, which can move the gradients at and beside Gd. In our tests it moved some heavy elements' by next to nothing, and Bi's in Bi₂Se₃ by over half.", "The gradient at Gd is less sure than the known error says: in our tests on three metals, Gd's was 0.4 to 1.6 times the measured one.", "The gradients are those of the magnetic state, whose order, uneven filling of the orbitals or slight distortion can give a site a gradient or an asymmetry that the structure's symmetry forbids. Where it makes a site's atoms differ, the largest is given. An NQR line leaves out the hyperfine field of that order, which would split it.", "The remaining notes are on the crystal's structure and ground state.", "r²SCAN can choose the wrong magnetic order in a metal."], "caution": "Some of these results are doubtful; see the notes after them.", "values": {"sites": {"Gd": {"Vzz_1e21_V_per_m2": 9.81, "asymmetry": 0.0, "isotope": "155Gd", "quadrupole_coupling_size_MHz": 301, "highest_NQR_line_MHz": 151}, "C": {"Vzz_1e21_V_per_m2": 0.55, "asymmetry": 0.0}, "Cl": {"Vzz_1e21_V_per_m2": 2.27, "asymmetry": 0.0, "Vzz_axis": "along c", "isotope": "35Cl", "quadrupole_coupling_size_MHz": 4.49, "highest_NQR_line_MHz": 2.24}}}, "structure": {"cell": {"a": 3.698, "c": 20.541}, "sites": [["Gd", "6c", 0, 0, 0.2705], ["C", "3a", 0, 0, 0], ["Cl", "3b", 0, 0, 0.5]], "relaxed_in": "r²SCAN", "starting_structure": "a calculated one from the Materials Project"}, "ground_state": {"method": "r²SCAN", "program": "dft", "energy_above_hull_meV_per_atom": 0, "magnetic_order": "ferromagnetic", "kind_of_order_is_decided_in_this_method": false}, "notes_on_the_results": {"notes": ["By Löwdin's projections, Cl's p orbital along the axis of Vzz holds 1.77 electrons, and the two across it 1.82 each on average. These counts move charge from anions to cations, so they compare only between sites with like neighbours, and to about 0.03 electron. In our tests an imbalance of under 0.2 electron followed the gradient poorly.", "At Gd and C, a coarser mesh of k-points may change the gradient by up to a quarter, or by 0.04 × 10²¹ V/m² where it is small.", "The remaining notes are on the crystal's structure and ground state.", "The magnetic order is undecided, since the lowest states are too close to rank with confidence."]}, "run_times": {"this_property": ["r²SCAN single point with electric field gradients, 2 runs (4 atoms, spin-polarised): 40 s (5,324 k-points) and 95 s (13,500 k-points) on 16 vCPUs (AMD EPYC).", "r²SCAN single point (4 atoms, 3,136 k-points, spin-polarised): 27 s on 16 vCPUs (AMD EPYC).", "Together these used 43 vCPU-minutes."]}}